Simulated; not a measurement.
{"material": "amorphous Si₆₄Al₃₆ oxynitride with 10% N", "family": "silicate glasses and oxynitrides", "design": {"base": "Al", "second": "Si", "second_percent": 64, "third": null, "third_percent": 0, "fourth": null, "fourth_percent": 0, "nitrogen": 10}, "nominal_atomic_percent": {"Al": 13.17, "N": 6.34, "O": 57.07, "Si": 23.41}, "method": "One cell of this glass, which learned potentials quenched from the melt and DFT then relaxed. One cell's values scatter about the glass's. Springs kept the hot anions from pairing. So fast a quench leaves more disorder than a real glass has, and the composition may really crystallise or unmix. VASP then calculated the cells in r²SCAN+rVV10 at one k-point, without spin. A cell counts as relaxed if no force is over 0.15 eV/Å. A learned potential proposes how the ions follow a strain or a field, and directions in which it slides are pinned. That can leave one cell's modulus a fifth too high. The moduli are Voigt's averages, an upper bound. Neighbours are counted within 1.32 times the cation's usual distance to its three nearest anions, and their means are over the cations. The mean bond length averages each kind of bond's median. The formation energy is from the elements' crystals and molecules, whose runs had their own cutoff and k-meshes, with no correction. The electrons' responses are plain r²SCAN's. The spectrum is of independent electrons on a finer mesh, with the empty bands raised by HSE06's shift. Tauc's line is fitted where α is 30,000 to 200,000 per cm, and no gap is given where it ends well below the cells' lowest transitions. The index is at 633 nm, from ε∞ in a finite field, with that spectrum's dispersion.", "check_against_measurements": {"summary": "Against measurements on dense films and bulk glasses of oxides and oxynitrides, this method's mean error, and its root-mean-square error in a change, were: density 1% low and 5% (45 cases); Young's modulus 18% low and 21% (29 cases); index 1% high and 3% (34 cases); dielectric constant κ 3% low and 37% (76 cases); Tauc gap 13% low and 23% (31 cases, and 1 with no value). Over amorphous materials of all sorts, they were 1% high and 2% for 50 bond lengths, and 1% high and 13% for 53 coordination numbers. No formation energy or thermal conductivity was compared.", "properties": {"density": {"bar": "met", "least_change_taken_as_resolved": "12%"}, "Young's modulus": {"bar": "missed, with an error in a change of 21% (23% among films), against a bar of 11% and 64% for predicting no change", "least_change_taken_as_resolved": "26%"}, "refractive index": {"bar": "missed, with an error in a change of 4.1% among films, against a bar of 3.5% and 19% for predicting no change", "least_change_taken_as_resolved": "7%"}, "dielectric constant κ": {"bar": "missed, with an error in a change of 37% (45% among films), against a bar of 15% and 90% for predicting no change", "least_change_taken_as_resolved": "57%"}, "Tauc gap": {"bar": "missed, with an error in a change of 23%, against a bar of 9% and 39% for predicting no change", "least_change_taken_as_resolved": "26%"}, "mean bond length": {"bar": "missed, with an error in a change of 2.7% among films, against a bar of 2% and 22% for predicting no change", "least_change_taken_as_resolved": "4%"}, "mean coordination number": {"bar": "missed, with an error in a change of 13% (15% among films), against a bar of 10% and 69% for predicting no change", "least_change_taken_as_resolved": "17%"}}}, "atoms_in_the_cell": {"Al": 13, "N": 7, "O": 57, "Si": 24}, "density_g_per_cm3": 2.486, "youngs_modulus_gpa": 88.153, "mean_coordination": 3.973, "mean_bond_length_angstrom": 1.675, "formation_energy_ev_per_atom": -2.77, "bulk_modulus_gpa": 51.452, "shear_modulus_gpa": 36.294, "failures": [], "structure_from_the_learned_potential": {"cubic_cell_side_angstrom": 11.147, "positions_angstrom": {"Al": [[0.612, 10.476, 3.053], [5.493, 4.455, 10.695], [5.193, 10.523, 4.212], [0.786, 6.361, 9.604], [9.67, 1.337, 7.307], [0.275, 5.621, 4.923], [5.093, 1.721, 8.074], [4.899, 9.492, 7.19], [4.724, 2.531, 4.686], [9.029, 10.148, 9.448], [3.274, 5.799, 0.516], [8.897, 3.804, 5.969], [8.619, 3.428, 0.535]], "N": [[1.819, 5.25, 3.911], [10.282, 9.411, 2.914], [1.605, 3.009, 1.944], [10.135, 0.237, 8.693], [10.836, 0.854, 5.901], [1.495, 10.235, 4.649], [6.201, 0.576, 0.902]], "O": [[1.531, 1.198, 8.223], [5.833, 1.847, 9.616], [7.517, 10.456, 10.207], [3.659, 2.615, 8.186], [8.708, 5.108, 0.18], [10.655, 5.404, 8.983], [10.258, 9.379, 5.651], [7.692, 6.339, 7.701], [11.139, 7.242, 4.411], [1.368, 10.361, 1.511], [9.911, 3.095, 1.67], [10.151, 9.901, 0.155], [8.634, 5.683, 2.724], [5.553, 1.908, 6.226], [8.616, 7.798, 4.329], [7.904, 9.636, 1.532], [5.522, 11.139, 7.58], [7.477, 3.908, 6.893], [5.646, 8.97, 0.324], [2.318, 2.228, 10.493], [5.36, 5.381, 6.749], [1.306, 3.727, 8.579], [4.132, 9.626, 5.379], [5.206, 1.182, 3.621], [9.135, 2.512, 4.811], [8.335, 1.962, 10.768], [3.807, 1.585, 1.412], [0.432, 3.208, 4.409], [1.198, 10.449, 10.013], [6.263, 8.513, 7.429], [0.504, 5.163, 6.565], [9.447, 7.549, 1.005], [6.594, 10.684, 5.209], [10.042, 3.207, 7.341], [6.874, 7.477, 9.789], [2.639, 8.005, 3.642], [11.026, 1.125, 3.113], [8.767, 8.716, 8.507], [7.976, 1.018, 7.044], [1.007, 10.02, 7.4], [4.255, 6.378, 4.655], [3.822, 4.041, 0.323], [1.798, 6.039, 10.893], [5.442, 4.023, 4.379], [9.451, 5.269, 5.096], [6.896, 6.049, 4.749], [3.032, 2.706, 4.335], [4.693, 10.26, 2.57], [4.871, 6.246, 10.912], [2.174, 8.083, 6.205], [1.25, 7.732, 8.707], [3.471, 9.218, 8.141], [3.6, 6.189, 2.111], [6.121, 4.595, 9.112], [6.552, 3.361, 0.506], [6.912, 6.794, 1.171], [0.067, 1.17, 0.473]], "Si": [[8.453, 6.276, 1.23], [10.098, 8.442, 4.318], [6.733, 1.816, 10.936], [0.463, 10.756, 0.27], [2.053, 8.638, 7.711], [2.247, 2.478, 8.889], [7.433, 7.827, 8.301], [10.605, 1.902, 4.595], [6.672, 5.061, 7.673], [8.377, 6.205, 4.23], [0.009, 4.373, 7.845], [2.611, 8.971, 4.907], [5.46, 5.428, 5.126], [0.305, 10.445, 5.853], [6.029, 7.43, 11.123], [3.035, 6.402, 3.577], [1.87, 3.576, 3.649], [6.604, 0.587, 6.403], [9.434, 9.105, 1.492], [0.069, 2.198, 1.729], [6.788, 10.159, 0.456], [2.869, 2.727, 0.776], [4.938, 0.637, 2.041], [0.614, 11.122, 8.663]]}}, "structure_relaxed_by_dft": {"cubic_cell_side_angstrom": 11.076, "positions_angstrom": {"Al": [[0.629, 10.419, 3.033], [5.456, 4.421, 10.647], [5.182, 10.426, 4.184], [0.704, 6.338, 9.602], [9.613, 1.343, 7.291], [0.269, 5.561, 4.897], [5.06, 1.75, 8.002], [4.876, 9.417, 7.164], [4.65, 2.496, 4.658], [9.026, 10.087, 9.41], [3.245, 5.767, 0.512], [8.799, 3.765, 5.923], [8.528, 3.411, 0.529]], "N": [[1.834, 5.225, 3.907], [10.222, 9.36, 2.891], [1.579, 3.013, 1.918], [10.122, 0.258, 8.662], [10.778, 0.88, 5.878], [1.506, 10.195, 4.628], [6.166, 0.563, 0.893]], "O": [[1.632, 1.154, 8.124], [5.765, 1.842, 9.558], [7.484, 10.397, 10.111], [3.657, 2.701, 8.109], [8.654, 5.078, 0.143], [10.527, 5.377, 8.95], [10.196, 9.329, 5.626], [7.679, 6.287, 7.63], [11.048, 7.177, 4.375], [1.398, 10.3, 1.503], [9.808, 3.07, 1.668], [10.112, 9.839, 0.127], [8.603, 5.642, 2.698], [5.512, 1.891, 6.165], [8.534, 7.757, 4.305], [7.854, 9.558, 1.506], [5.465, 11.076, 7.532], [7.373, 3.857, 6.833], [5.587, 8.918, 0.286], [2.326, 2.182, 10.41], [5.301, 5.384, 6.736], [1.231, 3.666, 8.571], [4.122, 9.549, 5.36], [5.182, 1.162, 3.603], [9.028, 2.483, 4.757], [8.291, 1.953, 10.665], [3.768, 1.566, 1.42], [0.374, 3.244, 4.364], [1.256, 10.379, 9.945], [6.273, 8.479, 7.386], [0.514, 5.14, 6.546], [9.412, 7.496, 0.968], [6.591, 10.599, 5.165], [9.944, 3.2, 7.292], [6.883, 7.415, 9.737], [2.6, 7.979, 3.58], [10.966, 1.128, 3.095], [8.787, 8.646, 8.468], [7.926, 1.016, 7.029], [1.014, 9.94, 7.352], [4.237, 6.44, 4.645], [3.798, 4.012, 0.32], [1.738, 5.989, 10.869], [5.271, 4.029, 4.349], [9.387, 5.226, 5.081], [6.846, 5.964, 4.709], [2.948, 2.609, 4.324], [4.658, 10.166, 2.552], [4.826, 6.208, 10.816], [2.147, 8.003, 6.153], [1.206, 7.665, 8.667], [3.456, 9.11, 8.107], [3.625, 6.129, 2.103], [6.111, 4.564, 9.081], [6.524, 3.335, 0.533], [6.861, 6.751, 1.174], [0.076, 1.172, 0.456]], "Si": [[8.406, 6.235, 1.206], [10.025, 8.393, 4.293], [6.693, 1.788, 10.855], [0.499, 10.694, 0.256], [2.032, 8.547, 7.666], [2.253, 2.472, 8.813], [7.443, 7.776, 8.25], [10.517, 1.905, 4.564], [6.626, 5.033, 7.635], [8.326, 6.159, 4.204], [11.055, 4.359, 7.813], [2.598, 8.914, 4.872], [5.387, 5.423, 5.112], [0.312, 10.399, 5.82], [5.987, 7.378, 11.04], [3.027, 6.385, 3.55], [1.848, 3.559, 3.63], [6.573, 0.57, 6.361], [9.389, 9.048, 1.467], [0.053, 2.199, 1.712], [6.745, 10.088, 0.425], [2.842, 2.704, 0.767], [4.904, 0.617, 2.027], [0.665, 11.057, 8.601]]}}, "run_times": ["melt and quench on the learned potential PET-MAD-S 1.6 (with VASP's single points, to correct its pressure), 6 runs (96 to 101 atoms): 5,903 to 10,333 s each on 4 vCPUs (AMD EPYC).", "r²SCAN+rVV10 relaxation in VASP, 6 runs (96 to 101 atoms): 230 to 440 s each on 16 vCPUs (AMD EPYC, Intel Xeon).", "r²SCAN response to a field in VASP, 4 runs (96 to 101 atoms): 594 to 1,672 s each on 16 vCPUs (AMD EPYC, Intel Xeon).", "r²SCAN+rVV10 force constants in VASP, 4 runs (96 to 101 atoms): 362 to 1,010 s each on 16 vCPUs (AMD EPYC, Intel Xeon).", "r²SCAN+rVV10 elastic constants in VASP, 6 runs (96 to 101 atoms): 547 to 1,157 s each on 16 vCPUs (AMD EPYC, Intel Xeon).", "HSE06 levels in VASP, 4 runs (96 to 101 atoms): 84 to 161 s each on 16 vCPUs (AMD EPYC, Intel Xeon).", "r²SCAN optical spectrum in VASP, 4 runs (96 to 101 atoms): 323 to 688 s each on 16 vCPUs (AMD EPYC, Intel Xeon)."]}